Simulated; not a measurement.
{"formula": "Sn2P2Se6", "space_group": "P2_1/c", "property": "lattice thermal conductivity", "of": {"temperature_K": 600}, "method": {"name": "the phonons' Boltzmann equation with three-phonon, four-phonon and isotope scattering, and wave-like tunnelling between branches, on forces from r²SCAN+rVV10", "program": "The DFT code, phono3py 4.13 and FourPhonon 1.3, with our own scripts for the force constants", "known_error": "In our tests near 300 K, some in PBEsol, crystals that were too anharmonic for this method or had imaginary modes came out at 0.3 to 4 times the measured value."}, "notes": ["An element's sites are numbered in the order in which the structure lists them.", "Wavevectors q are in the reciprocal axes of the conventional cell.", "The values leave out spin–orbit coupling.", "The remaining notes are on the crystal's structure and ground state.", "The gap in r²SCAN+rVV10 is typically 20 to 30% too narrow, by our tests."], "caution": "Some of these results are doubtful; see the notes after them.", "values": {"conductivity_W_per_m_K": null}, "structure": {"cell": {"a": 6.852, "b": 7.673, "c": 11.909, "beta": 124.36}, "sites": [["Sn", "4e", 0.2482, 0.128, 0.2891], ["P", "4e", 0.1224, 0.6062, 0.0673], ["Se", "4e", 0.1048, 0.1881, 0.9412], ["Se", "4e", 0.2912, 0.6985, 0.9646], ["Se", "4e", 0.3783, 0.0065, 0.7669]], "relaxed_in": "r²SCAN+rVV10", "starting_structure": "a measured one from the Crystallography Open Database"}, "ground_state": {"method": "r²SCAN+rVV10", "program": "dft", "energy_above_hull_meV_per_atom": 12, "magnetic_order": "none"}, "notes_on_the_results": {"notes": ["The conductivity isn't settled, since at 600 K the calculated widths of its phonons are on average 14.4% of their frequencies, and we trust this perturbation theory only up to 8%. The fitted force constants give no imaginary phonon.", "The solution itself came to 0.34 W/(m K), as a mean over directions. That and the figures below may be far off, and count as no values. In our tests, crystals that were too anharmonic mostly came out at 0.4 to 0.9 times their measured conductivities, but CuI at 4 times. The force constants were fitted to the forces in 70 randomly displaced supercells, with Born charges found by perturbation theory with r²SCAN.", "By direction, the solution came to 0.41 W/(m K) along a, 0.28 along b and 0.35 along c, and its principal values are 0.28, 0.32 and 0.41. The lowest lies along b.", "The heat capacity is 1.57 MJ/(m³ K). In displacements as large as classical thermal motion's, the cubic forces are 26% of the harmonic ones. The strongest bonds set that figure, which says little of a loosely held atom. Over all the modes, most of which carry little heat, the phonons' widths are on average 14.4% of their frequencies. Four-phonon collisions make 26% of the scattering of those that carry the heat.", "Half of the heat is carried by phonons below 21 cm⁻¹, and nine tenths below 76, in a spectrum that reaches 472 and whose widest gap runs from 296 to 418. Half is carried by free paths of over 6.5 nm, in modes that hold 0.34% of the heat capacity. Half is carried by phonons that are faster than 1.7 km/s, and half by those that live longer than 3.4 ps. These medians follow whichever modes still carry the heat, so more scattering can raise them.", "By frequency, in steps of 20 cm⁻¹ from zero, the shares of the heat are 46, 35, 6, 4, 3 and 2%, with 5% above 120. By branch, counted from the lowest at each wavevector, the first 6 carry 36, 21, 20, 2, 1 and 1%, and the other 54 together 17%.", "These are the 8 modes with the largest shares of the heat on this mesh of 315 wavevectors, each with its number of equivalent wavevectors, its frequency, speed and lifetime, and their joint share: branch 1 at q = (1/9, 1/7, −1/5), ×4, 13 cm⁻¹, 1.8 km/s, 14 ps, 4.8%; branch 1 at q = (0, 0, 1/5), ×2, 13 cm⁻¹, 2.3 km/s, 12 ps, 4.3%; branch 3 at q = (0, 1/7, 0), ×2, 16 cm⁻¹, 2.5 km/s, 8.3 ps, 3.5%; branch 1 at q = (1/9, 0, 0), ×2, 11 cm⁻¹, 1.7 km/s, 15 ps, 2.8%; branch 3 at q = (0, 0, 1/5), ×2, 19 cm⁻¹, 2.7 km/s, 5.7 ps, 2.8%; branch 1 at q = (0, 1/7, 0), ×2, 11 cm⁻¹, 1.7 km/s, 14 ps, 2.8%; branch 3 at q = (1/9, 0, −1/5), ×2, 22 cm⁻¹, 3.3 km/s, 3.7 ps, 2.5%; branch 3 at q = (0, 1/7, 1/5), ×4, 28 cm⁻¹, 2.7 km/s, 2.9 ps, 2.5%. The modes nearest Γ also stand for the longer waves that the mesh misses, so their shares, and those of the lowest frequencies, depend on the mesh. The four-phonon rates are sampled at random, so the lifetime and share of a mode that is scattered mostly that way can be far off.", "It would be 16% higher without four-phonon scattering, the same with one isotope of each element, and the same by relaxation times. Tunnelling between modes gives 59% of it, or 0.20 W/(m K), which is left out of the shares of the heat above. Our own correction for the longest sound waves, which phono3py's mesh samples poorly, gives 8% of the conductivity. In grains of 100 nm, whose walls scatter every phonon, it is 0.32 W/(m K), or 94% as much. That includes 0.20 W/(m K) of tunnelling, which was calculated again with the walls' scattering added to the modes' widths. Of the heat in those grains, tunnelling aside, half is carried below 22 cm⁻¹ and nine tenths below 81, and the lowest three branches carry 75%. With tunnelling, the conductivity within such a grain is 0.39 W/(m K) along a, 0.27 along b and 0.34 along c. Tunnelling isn't calculated again for the mean values without four-phonon scattering and with one isotope of each element, but is held at 0.20 W/(m K).", "By the fitted force constants, the lowest optical mode at Γ is 38 cm⁻¹, moving the atoms mostly along b, with 84% of its kinetic energy on Sn and 16% on Se; and the lowest mode of the waves that double the cell, at q = (0, 1/2, 1/2), is 26 cm⁻¹, with 54% of its kinetic energy on Sn and 40% on Se (15% on Se2 and 13% on Se1). Under 40 cm⁻¹ the fit can be off by tens of cm⁻¹, and can hide a weak instability. A mode can be low because its atoms are heavy, so these shares needn't show which atom is held most loosely.", "At 600 K its phonons are strongly damped. Heat then also shifts their frequencies, which is left out, and can change the value by a third or more.", "A separate calculation of its harmonic spectrum, by frozen waves, found no imaginary mode at its own wavevectors."]}, "run_times": {"this_property": ["Drawing of randomly displaced supercells: 2 s on 4 vCPUs (Intel Xeon).", "r²SCAN+rVV10 single point, 28 runs: from 17 s (60 atoms, 4 k-points) to 83 s (100 atoms, 9 k-points) on 16 vCPUs, summing to 18 min.", "r²SCAN+rVV10 single point, 43 runs: from 38 s (80 atoms, 3 k-points) to 4.8 min (100 atoms, 4 k-points) on 4 vCPUs, summing to 79 min.", "r²SCAN+rVV10 single point, 3 runs (100 atoms, 4 k-points): 3 to 4 s each on one H100 GPU, summing to 10 s.", "r²SCAN DFPT permittivity and Born charges with their ground state (20 atoms, 36 k-points, further k-points of its own for the field's response): 3.1 min on 16 vCPUs (AMD EPYC).", "phono3py and FourPhonon, phonon Boltzmann transport with three-phonon scattering and randomly sampled four-phonon processes, after a fit of force constants to given forces (20 atoms, 315 three-phonon q-points): 5.1 min on 16 vCPUs (AMD EPYC).", "Together these used 12 vCPU-hours and 10 s of an H100."]}}